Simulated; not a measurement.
{"formula": "Fe2ScSnO6", "space_group": "P1", "property": "band gap and magnetic moments under pressure", "method": {"name": "r²SCAN+U (U = 2.5 eV on Fe), from cells of slightly less and more volume with the shape and atoms relaxed, at 0 K", "program": "dft", "known_error": "In our tests of r²SCAN on nine mostly stiff crystals without moments, the gap's dE/d ln V was on average 1.0 eV from the measured one and its dE/dP 7 meV per GPa, though a soft crystal's error per GPa can be many times that, and those tests say nothing of a magnet's slopes."}, "notes": ["The slopes leave out spin–orbit coupling, which can change them.", "The remaining notes are on the crystal's structure and ground state.", "In our tests on oxides, the gap in r²SCAN with a U missed measured ones by 0.5 eV on average, and was about as often too wide as too narrow.", "r²SCAN+U can choose the wrong magnetic order, or give one to a crystal that really has none."], "caution": "The crystal's structure or ground state is in some doubt; see the notes after the results.", "values": {"gap_slope_with_pressure_meV_per_GPa": -12.0, "gap_slope_with_log_volume_eV": 2.23, "least_direct_gap_slope_with_log_volume_eV": 1.83, "log_moment_slope_with_log_volume": 0.13, "hydrostatic_bulk_modulus_GPa": 185}, "structure": {"cell": {"a": 5.236, "b": 5.253, "c": 5.597, "alpha": 117.18, "beta": 90.78, "gamma": 119.86}, "sites": [["Fe", "1a", 0, 0, 0], ["Fe", "1a", 0.4889, 0.9829, 0.4843], ["Sc", "1a", 0.2787, 0.5619, 0.8598], ["Sn", "1a", 0.7847, 0.5761, 0.3728], ["O", "1a", 0.0842, 0.4936, 0.1807], ["O", "1a", 0.1957, 0.0732, 0.6611], ["O", "1a", 0.3928, 0.0835, 0.1739], ["O", "1a", 0.5892, 0.7855, 0.6717], ["O", "1a", 0.675, 0.7722, 0.1816], ["O", "1a", 0.8696, 0.4536, 0.6613]], "relaxed_in": "r²SCAN+U (U = 2.5 eV on Fe)", "starting_structure": "a calculated one from the Alexandria database"}, "ground_state": {"method": "r²SCAN+U", "program": "dft", "energy_above_hull_meV_per_atom": 30, "band_gap_eV": 1.22, "band_gap_with_spin_orbit_eV": 1.22, "magnetic_order": "ferrimagnetic"}, "notes_on_the_results": {"notes": ["With 2% less and more volume (steps of 0.02 in ln V), and the shape and atoms relaxed, in the same magnetic order, the pressure changes by +3.86 and −3.55 GPa, which is a bulk modulus of 185 GPa. Each 1% of volume changes a by 0.25%, b by 0.29% and c by 0.41%, and the angles too.", "The r²SCAN+U gap changes by −43 meV when squeezed and by +46 meV when stretched, so dE/d ln V is 2.23 eV and dE/dP is −12.0 meV per GPa.", "The least direct gap changes by −38 meV when squeezed and by +35 meV when stretched, so its dE/d ln V is 1.83 eV and its dE/dP is −9.9 meV per GPa.", "The integral of the spin density's size, which is 0.85 μB per atom, changes by −0.26% when squeezed and by +0.25% when stretched, so d ln m/d ln V is 0.13. The net moment doesn't change.", "The remaining notes are on the crystal's structure and ground state.", "The lowest calculated mixture of competing phases rests on the fitted energy of Fe, with which that metal's compounds are usually off by 0.1 eV for each of its atoms, and seldom by over 0.3. Alloys and other metal-rich compounds of Fe are left out in r²SCAN+U, and one of them might lower the mixture."]}, "run_times": {"this_property": ["r²SCAN+U relaxation in a fixed cell, 9 runs (10 atoms, 7×7×7 k-mesh, spin-polarised): from 35 s (1 step) to 2.0 min (6 steps) on 16 vCPUs (AMD EPYC), summing to 14 min.", "r²SCAN+U single point with band energies, 3 runs (10 atoms, 7×7×7 k-mesh, bands at 128 k-points, spin-polarised): 30 to 41 s each on 16 vCPUs (AMD EPYC), summing to 1.8 min.", "Together these used 4.2 vCPU-hours."]}}